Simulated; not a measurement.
{"series": "XPS lines: F on the dangling bonds in a stack of SiO₂ on Si(001) (model 3)", "what_changes": "the site. The atom with the hole differs too, as each member says", "about": "These values are gathered from the members' own records, and the series may have further members that aren't given here. A pair of members is compared in the methods that have both. The methods disagree on it if two put it in opposite orders, each by more than any stated margin, and it's otherwise too close to tell if one is within that margin. Signs are counted likewise. A percentage is null where the mean size is within the margin. Agreement between methods doesn't show that they're right.", "quantities": [{"quantity": "the added atom's F 1s binding energy from the valence edge of Si, in eV, with the defect in charge 0", "methods_and_checks": ["XPS binding energies by ΔSCF in VASP 6.6.1, with plane waves to 420 eV and PAW potentials, in the screened hybrid HSE06, the meta-GGA r²SCAN and the GGA PBEsol, each self-consistent. A binding energy is the total energy with one core electron taken from one atom, less the ground state's, with the atoms held. The valence electrons relax about the hole. The hole is spherical and has no spin, and the other core electrons are frozen, so there are no multiplets, spin–orbit splittings, satellites or widths. The structures were relaxed beforehand in our DFT code's HSE06. The runs have the one k-point (¼, ¼, ¼). The electron leaves the cell, and the hole's periodic images are removed by this study's own solution of Komsa and Pasquarello's model, with the layers' calculated optical permittivities. That leaves a lone hole at its nearest interface, with the thick layer on each side going on for ever, and with any layer of under 8.5 Å between them as it is. No layer has free carriers. The defect has the lowest form that a search found near its site, from starts that were built by rule or proposed by learned potentials. It's named as it was built, and its bonds show what it became. Only a few of the added and near atoms have a hole. Most near ones were picked for a bond to an added atom or for the largest change of their potential in our DFT code, so they aren't typical. Each charge has the spin that a search for lower electronic states found in our DFT code, and keeps it with the hole. Of the charges that stayed at the defect, those given are up to three that HSE06 has lowest as the Fermi level crosses the gap of Si, with the one at its top, and the neutral one of a bare O vacancy. None under −4 was tried, and those over +4 only for some impurities and added protons. The defect's own images are removed by that model too, with static permittivities, and its cell is lined up with the clean stack at the far atoms. Each binding energy is calculated as a difference from the same line in a gas, and put on an absolute scale by the measured F 1s at 694.23 eV in HF (as given in Huang, J. Chem. Theory Comput., 20, 7990, 2024). A shift uses no measured value. The valence edge of Si is its bulk's, at the layer's middle in the clean stack, in each functional's own bands, and a crystal's includes spin–orbit coupling. Its distance from this cell's last filled level is our DFT code's, with r²SCAN's for PBEsol. A measurement from the Fermi level is higher by that level's height over the edge. Against measurements, this study's HSE06 values (r²SCAN's at metals) were off on average by 0.32 eV (28.4%) in 55 shifts of atoms at interfaces or defects (with the right sign in 50 of the 51 of 0.3 eV or more), 0.33 eV (12.1%) in 16 shifts between layers (with the right sign in 16 of the 16 of 0.3 eV or more) and 0.42 eV (42% of a typical shift of 1 eV) in 38 lines counted from another element's or from a metal's Fermi level. Our marks are 25% with nine right signs in ten for each of the first two groups, and 0.5 eV for the third. By those, the first misses. Without GeO₂'s values, whose miss led us to change Ge's PAW file, the first group was 0.29 eV (26.6%) off, and the first misses. 49 more measured values have no calculated one. A measured peak's assignment to a bonding is itself often inferred, and some were measured on another shell, as Ga's and Ge's 3d. As a test of the frozen core, HSE06's shifts between gas molecules were set against all-electron ΔSCF in PySCF: F 1s was, on average over 9 shifts, 0.05 eV (3%) off, mostly too large. Each value is one atom's, in one small model, and atoms of one bonding differ by a few tenths of an eV in a glass. The core is frozen but for the hole."], "members": [{"member": "a dangling bond on Si, backed by three O, with F (built at H113), 3.9 Å into the amorphous SiO₂ from interface 2: F209, added, with bonds to one Si", "HSE06": 686.39, "r²SCAN": 686.73, "PBEsol": 686.82}, {"member": "a dangling bond on Si, backed by three Si (a centre of the Pb family), with F (built at H106), 0.5 Å into the Si from interface 1: F209, added, with bonds to one Si", "HSE06": 684.9, "r²SCAN": 685.24, "PBEsol": 685.32}, {"member": "a dangling bond on Si, backed by three Si (a model of the Pb1 centre), with F (built at H109), 0.2 Å into the Si from interface 1: F209, added, with bonds to one Si", "HSE06": 684.79, "r²SCAN": 685.15, "PBEsol": 685.26}, {"member": "a dangling bond on Si, backed by three Si, with F (built at H110), 0.1 Å into the Si from interface 2: F209, added, with bonds to one Si", "HSE06": 684.99, "r²SCAN": 685.34, "PBEsol": 685.43}, {"member": "a dangling bond on Si, backed by two Si and one O, with F (built at H111), 0.2 Å into the Si from interface 2: F209, added, with bonds to one Si", "HSE06": 685.15, "r²SCAN": 685.52, "PBEsol": 685.58}], "agreement": {"margin": 0.1, "all methods": {"on_each_member's_sign": {"agree": 5, "disagree": 0}, "on_each_pair's_order": {"agree": 8, "disagree": 0, "too_close_to_tell": 2}}, "r²SCAN against HSE06": {"on_each_member's_sign": {"agree": 5, "disagree": 0}, "on_each_pair's_order": {"agree": 8, "disagree": 0, "too_close_to_tell": 2}, "mean_difference": 0.352, "mean_absolute_difference_as_percent_of_the_mean_size": 0.1, "mean_absolute_difference_in_changes_between_members_as_percent_of_their_mean_size": 2.3}, "PBEsol against HSE06": {"on_each_member's_sign": {"agree": 5, "disagree": 0}, "on_each_pair's_order": {"agree": 8, "disagree": 0, "too_close_to_tell": 2}, "mean_difference": 0.438, "mean_absolute_difference_as_percent_of_the_mean_size": 0.1, "mean_absolute_difference_in_changes_between_members_as_percent_of_their_mean_size": 3.2}}}, {"quantity": "the change that the defect makes in an atom's O 1s binding energy, in eV, with the defect in charge 0", "methods_and_checks": ["XPS binding energies by ΔSCF in VASP 6.6.1, with plane waves to 420 eV and PAW potentials, in the screened hybrid HSE06, the meta-GGA r²SCAN and the GGA PBEsol, each self-consistent. A binding energy is the total energy with one core electron taken from one atom, less the ground state's, with the atoms held. The valence electrons relax about the hole. The hole is spherical and has no spin, and the other core electrons are frozen, so there are no multiplets, spin–orbit splittings, satellites or widths. The structures were relaxed beforehand in our DFT code's HSE06. The runs have the one k-point (¼, ¼, ¼). The electron leaves the cell, and the hole's periodic images are removed by this study's own solution of Komsa and Pasquarello's model, with the layers' calculated optical permittivities. That leaves a lone hole at its nearest interface, with the thick layer on each side going on for ever, and with any layer of under 8.5 Å between them as it is. No layer has free carriers. The defect has the lowest form that a search found near its site, from starts that were built by rule or proposed by learned potentials. It's named as it was built, and its bonds show what it became. Only a few of the added and near atoms have a hole. Most near ones were picked for a bond to an added atom or for the largest change of their potential in our DFT code, so they aren't typical. Each charge has the spin that a search for lower electronic states found in our DFT code, and keeps it with the hole. Of the charges that stayed at the defect, those given are up to three that HSE06 has lowest as the Fermi level crosses the gap of Si, with the one at its top, and the neutral one of a bare O vacancy. None under −4 was tried, and those over +4 only for some impurities and added protons. The defect's own images are removed by that model too, with static permittivities, and its cell is lined up with the clean stack at the far atoms. Each binding energy is calculated as a difference from the same line in a gas, and put on an absolute scale by the measured O 1s at 539.9 eV in H₂O (as given in Huang, J. Chem. Theory Comput., 20, 7990, 2024). A shift uses no measured value. The valence edge of Si is its bulk's, at the layer's middle in the clean stack, in each functional's own bands, and a crystal's includes spin–orbit coupling. Its distance from this cell's last filled level is our DFT code's, with r²SCAN's for PBEsol. A measurement from the Fermi level is higher by that level's height over the edge. Against measurements, this study's HSE06 values (r²SCAN's at metals) were off on average by 0.32 eV (28.4%) in 55 shifts of atoms at interfaces or defects (with the right sign in 50 of the 51 of 0.3 eV or more), 0.33 eV (12.1%) in 16 shifts between layers (with the right sign in 16 of the 16 of 0.3 eV or more) and 0.42 eV (42% of a typical shift of 1 eV) in 38 lines counted from another element's or from a metal's Fermi level. Our marks are 25% with nine right signs in ten for each of the first two groups, and 0.5 eV for the third. By those, the first misses. Without GeO₂'s values, whose miss led us to change Ge's PAW file, the first group was 0.29 eV (26.6%) off, and the first misses. 49 more measured values have no calculated one. A measured peak's assignment to a bonding is itself often inferred, and some were measured on another shell, as Ga's and Ge's 3d. Of the shifts in the first two groups, O's 12 were 0.50 eV (32.1%) off. As a test of the frozen core, HSE06's shifts between gas molecules were set against all-electron ΔSCF in PySCF: O 1s was, on average over 15 shifts, 0.02 eV (1%) off. Each value is one atom's, in one small model, and atoms of one bonding differ by a few tenths of an eV in a glass. The core is frozen but for the hole."], "members": [{"member": "a dangling bond on Si, backed by three O, with F (built at H113), 3.9 Å into the amorphous SiO₂ from interface 2: O151, 2.0 Å from the defect's centre, with bonds to two Si", "HSE06": 0.28, "r²SCAN": 0.27, "PBEsol": 0.26}, {"member": "a dangling bond on Si, backed by three Si (a centre of the Pb family), with F (built at H106), 0.5 Å into the Si from interface 1: O108, 3.7 Å from the defect's centre, with bonds to two Si", "HSE06": -0.05, "r²SCAN": -0.04, "PBEsol": -0.04}, {"member": "a dangling bond on Si, backed by three Si (a model of the Pb1 centre), with F (built at H109), 0.2 Å into the Si from interface 1: O152, 3.0 Å from the defect's centre, with bonds to two Si", "HSE06": -0.09, "r²SCAN": -0.08, "PBEsol": -0.09}, {"member": "a dangling bond on Si, backed by three Si, with F (built at H110), 0.1 Å into the Si from interface 2: O186, 3.2 Å from the defect's centre, with bonds to two Si", "HSE06": -0.11, "r²SCAN": -0.09, "PBEsol": -0.1}, {"member": "a dangling bond on Si, backed by two Si and one O, with F (built at H111), 0.2 Å into the Si from interface 2: O154, 2.0 Å from the defect's centre, with bonds to two Si", "HSE06": 0.21, "r²SCAN": 0.21, "PBEsol": 0.19}], "agreement": {"margin": 0.1, "all methods": {"on_each_member's_sign": {"agree": 2, "disagree": 0, "too_close_to_tell": 3}, "on_each_pair's_order": {"agree": 6, "disagree": 0, "too_close_to_tell": 4}}, "r²SCAN against HSE06": {"on_each_member's_sign": {"agree": 2, "disagree": 0, "too_close_to_tell": 3}, "on_each_pair's_order": {"agree": 6, "disagree": 0, "too_close_to_tell": 4}, "mean_difference": 0.006, "mean_absolute_difference_as_percent_of_the_mean_size": 6.8, "mean_absolute_difference_in_changes_between_members_as_percent_of_their_mean_size": 6.5}, "PBEsol against HSE06": {"on_each_member's_sign": {"agree": 2, "disagree": 0, "too_close_to_tell": 3}, "on_each_pair's_order": {"agree": 6, "disagree": 0, "too_close_to_tell": 4}, "mean_difference": -0.004, "mean_absolute_difference_as_percent_of_the_mean_size": 8.1, "mean_absolute_difference_in_changes_between_members_as_percent_of_their_mean_size": 8.3}}}, {"quantity": "the change that the defect makes in an atom's Si 2p binding energy, in eV, with the defect in charge 0", "methods_and_checks": ["XPS binding energies by ΔSCF in VASP 6.6.1, with plane waves to 420 eV and PAW potentials, in the screened hybrid HSE06, the meta-GGA r²SCAN and the GGA PBEsol, each self-consistent. A binding energy is the total energy with one core electron taken from one atom, less the ground state's, with the atoms held. The valence electrons relax about the hole. The hole is spherical and has no spin, and the other core electrons are frozen, so there are no multiplets, spin–orbit splittings, satellites or widths. The structures were relaxed beforehand in our DFT code's HSE06. The runs have the one k-point (¼, ¼, ¼). The electron leaves the cell, and the hole's periodic images are removed by this study's own solution of Komsa and Pasquarello's model, with the layers' calculated optical permittivities. That leaves a lone hole at its nearest interface, with the thick layer on each side going on for ever, and with any layer of under 8.5 Å between them as it is. No layer has free carriers. The defect has the lowest form that a search found near its site, from starts that were built by rule or proposed by learned potentials. It's named as it was built, and its bonds show what it became. Only a few of the added and near atoms have a hole. Most near ones were picked for a bond to an added atom or for the largest change of their potential in our DFT code, so they aren't typical. Each charge has the spin that a search for lower electronic states found in our DFT code, and keeps it with the hole. Of the charges that stayed at the defect, those given are up to three that HSE06 has lowest as the Fermi level crosses the gap of Si, with the one at its top, and the neutral one of a bare O vacancy. None under −4 was tried, and those over +4 only for some impurities and added protons. The defect's own images are removed by that model too, with static permittivities, and its cell is lined up with the clean stack at the far atoms. Each binding energy is calculated as a difference from the same line in a gas, and put on an absolute scale by the measured Si 2p at 107.3 eV in SiH₄ (as given in Ozaki, arXiv:1607.05544, 2016). A shift uses no measured value. The valence edge of Si is its bulk's, at the layer's middle in the clean stack, in each functional's own bands, and a crystal's includes spin–orbit coupling. Its distance from this cell's last filled level is our DFT code's, with r²SCAN's for PBEsol. A measurement from the Fermi level is higher by that level's height over the edge. Against measurements, this study's HSE06 values (r²SCAN's at metals) were off on average by 0.32 eV (28.4%) in 55 shifts of atoms at interfaces or defects (with the right sign in 50 of the 51 of 0.3 eV or more), 0.33 eV (12.1%) in 16 shifts between layers (with the right sign in 16 of the 16 of 0.3 eV or more) and 0.42 eV (42% of a typical shift of 1 eV) in 38 lines counted from another element's or from a metal's Fermi level. Our marks are 25% with nine right signs in ten for each of the first two groups, and 0.5 eV for the third. By those, the first misses. Without GeO₂'s values, whose miss led us to change Ge's PAW file, the first group was 0.29 eV (26.6%) off, and the first misses. 49 more measured values have no calculated one. A measured peak's assignment to a bonding is itself often inferred, and some were measured on another shell, as Ga's and Ge's 3d. Of the shifts in the first two groups, Si's 36 were 0.20 eV (10.8%) off. As a test of the frozen core, HSE06's shifts between gas molecules were set against all-electron ΔSCF in PySCF: Si 2p was, on average over 5 shifts, 0.26 eV (12%) too large. Each value is one atom's, in one small model, and atoms of one bonding differ by a few tenths of an eV in a glass. The core is frozen but for the hole."], "members": [{"member": "a dangling bond on Si, backed by three O, with F (built at H113), 3.9 Å into the amorphous SiO₂ from interface 2: Si112, bonded to the added F, with bonds to three O and one F", "HSE06": 0.9, "r²SCAN": 0.89, "PBEsol": 0.82}, {"member": "a dangling bond on Si, backed by three Si (a centre of the Pb family), with F (built at H106), 0.5 Å into the Si from interface 1: Si100, bonded to the added F, with bonds to three Si and one F", "HSE06": 1.0, "r²SCAN": 0.97, "PBEsol": 0.89}, {"member": "a dangling bond on Si, backed by three Si (a model of the Pb1 centre), with F (built at H109), 0.2 Å into the Si from interface 1: Si102, bonded to the added F, with bonds to three Si and one F", "HSE06": 1.1, "r²SCAN": 1.08, "PBEsol": 0.99}, {"member": "a dangling bond on Si, backed by three Si, with F (built at H110), 0.1 Å into the Si from interface 2: Si7, bonded to the added F, with bonds to three Si and one F", "HSE06": 1.08, "r²SCAN": 1.06, "PBEsol": 0.98}, {"member": "a dangling bond on Si, backed by two Si and one O, with F (built at H111), 0.2 Å into the Si from interface 2: Si1, bonded to the added F, with bonds to two Si, one F and one O", "HSE06": 1.04, "r²SCAN": 1.02, "PBEsol": 0.95}], "agreement": {"margin": 0.1, "all methods": {"on_each_member's_sign": {"agree": 5, "disagree": 0}, "on_each_pair's_order": {"agree": 3, "disagree": 0, "too_close_to_tell": 7}}, "r²SCAN against HSE06": {"on_each_member's_sign": {"agree": 5, "disagree": 0}, "on_each_pair's_order": {"agree": 3, "disagree": 0, "too_close_to_tell": 7}, "mean_difference": -0.02, "mean_absolute_difference_as_percent_of_the_mean_size": 2.0, "mean_absolute_difference_in_changes_between_members_as_percent_of_their_mean_size": null}, "PBEsol against HSE06": {"on_each_member's_sign": {"agree": 5, "disagree": 0}, "on_each_pair's_order": {"agree": 3, "disagree": 0, "too_close_to_tell": 7}, "mean_difference": -0.098, "mean_absolute_difference_as_percent_of_the_mean_size": 9.6, "mean_absolute_difference_in_changes_between_members_as_percent_of_their_mean_size": null}}}]}